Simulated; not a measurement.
{"series": "The resistance of grain boundaries in Ta (bcc): the misorientation of the (111) twin, on other planes through [1-10]", "what_changes": "the plane's inclination to (111). A member keeps its usual name, which may be another description of the same boundary.", "about": "These values are gathered from the members' own records, and the series may have further members that aren't given here. A pair of members is compared in the methods that have both. The methods disagree on it if two put it in opposite orders, each by more than any stated margin, and it's otherwise too close to tell if one is within that margin. Signs are counted likewise. A percentage is null where the mean size is within the margin. Agreement between methods doesn't show that they're right.", "quantities": [{"quantity": "the specific resistance at 300 K, in fΩ m²", "methods_and_checks": ["Landauer transmission from plane-wave DFT, in r²SCAN, PBEsol, LAK (the meta-GGA of Lebeda, Aschebrock and Kümmel) and PBEsol+SOC (with spin–orbit coupling), across one flat, ordered boundary that r²SCAN relaxed from potentials' proposals. The resistance leaves out the perfect crystals' ballistic one. This method missed its lab check. As a share of what measured polycrystals show for each boundary crossed, which is itself uncertain by up to twofold, the median resistance of clean coincidence boundaries was about 90% in Al, 20% in Cu and 20% in Ni. Against less certain measurements it was about 50% in Au and 80% in Mo. Aluminium's coherent twin resisted 9 times as much as in its one measurement, in each of two programs. Earlier studies by this method missed too, as real boundaries in bulk metals resisted more than the calculated ones."], "members": [{"member": "Σ3 (111)[1-10] symmetric tilt boundary, at 0.0°", "note": "Few or none of the search's random starts led straight to this form, so a lower one may well exist. The bicrystal in which it was searched was distorted even in its grains' middles, so thicker grains may have another form. In the transmission's longer slab r²SCAN leaves a force of 0.12 eV/Å on a relaxed atom.", "r²SCAN": 0.991, "PBEsol": 0.929, "LAK": 1.09, "PBEsol+SOC": 0.935}, {"member": "Σ3 (774)/(558)[1-10] asymmetric tilt boundary, at 13.3°", "note": "The bicrystal in which it was searched was distorted even in its grains' middles, so thicker grains may have another form. In the transmission's longer slab r²SCAN leaves a force of 0.12 eV/Å on a relaxed atom.", "r²SCAN": 1.08, "PBEsol": 0.993, "LAK": 1.22, "PBEsol+SOC": 1.01}, {"member": "Σ3 (552)/(112)[1-10] asymmetric tilt boundary, at 19.5°", "note": "The bicrystal in which it was searched was distorted even in its grains' middles, so thicker grains may have another form. In the transmission's longer slab r²SCAN leaves a force of 0.10 eV/Å on a relaxed atom.", "r²SCAN": 1.18, "PBEsol": 1.08, "LAK": 1.33, "PBEsol+SOC": 1.09}, {"member": "Σ3 (441)/(225)[1-10] asymmetric tilt boundary, at 25.2°", "note": "Its disturbed atoms lie in separate layers, or spread over more than 9 Å, so it may include a fault beside the named boundary, and its values are those of the whole. A lower candidate was set aside, since its grains had distorted to their middles or its relaxation hadn't ended. The bicrystal in which it was searched was distorted even in its grains' middles, so thicker grains may have another form.", "r²SCAN": 1.19, "PBEsol": 1.1, "LAK": 1.34, "PBEsol+SOC": 1.11}, {"member": "Σ3 (110)/(114)[1-10] asymmetric tilt boundary, at 35.3°", "note": "The bicrystal in which it was searched was distorted even in its grains' middles, so thicker grains may have another form.", "r²SCAN": 1.23, "PBEsol": 1.12, "LAK": 1.39, "PBEsol+SOC": 1.14}, {"member": "Σ3 (77-2)/(1 1 10)[1-10] asymmetric tilt boundary, at 46.7°", "r²SCAN": 0.601, "PBEsol": 0.58, "LAK": 0.64, "PBEsol+SOC": 0.589}, {"member": "Σ3 (22-1)/(001)[1-10] asymmetric tilt boundary, at 54.7°", "note": "In the transmission's longer slab r²SCAN leaves a force of 0.10 eV/Å on a relaxed atom.", "r²SCAN": 0.549, "PBEsol": 0.532, "LAK": 0.58, "PBEsol+SOC": 0.542}, {"member": "Σ3 (33-2)/(-1 -1 14)[1-10] asymmetric tilt boundary, at 60.5°", "r²SCAN": 0.526, "PBEsol": 0.508, "LAK": 0.561, "PBEsol+SOC": 0.518}, {"member": "Σ3 (55-4)/(-1-18)[1-10] asymmetric tilt boundary, at 64.8°", "r²SCAN": 0.516, "PBEsol": 0.497, "LAK": 0.546, "PBEsol+SOC": 0.507}, {"member": "Σ3 (11-1)/(-1-15)[1-10] asymmetric tilt boundary, at 70.5°", "note": "In the transmission's longer slab r²SCAN leaves a force of 0.11 eV/Å on a relaxed atom.", "r²SCAN": 0.476, "PBEsol": 0.461, "LAK": 0.502, "PBEsol+SOC": 0.47}, {"member": "Σ3 (77-8)/(-1-14)[1-10] asymmetric tilt boundary, at 74.2°", "note": "In the transmission's longer slab r²SCAN leaves a force of 0.16 eV/Å on a relaxed atom.", "r²SCAN": 0.452, "PBEsol": 0.436, "LAK": 0.477, "PBEsol+SOC": 0.445}, {"member": "Σ3 (112)[1-10] symmetric tilt boundary, at 90.0°", "r²SCAN": 0.356, "PBEsol": 0.346, "LAK": 0.371, "PBEsol+SOC": 0.356}], "agreement": {"margin": 0.02, "all methods": {"on_each_member's_sign": {"agree": 12, "disagree": 0}, "on_each_pair's_order": {"agree": 62, "disagree": 0, "too_close_to_tell": 4}}, "PBEsol against r²SCAN": {"on_each_member's_sign": {"agree": 12, "disagree": 0}, "on_each_pair's_order": {"agree": 63, "disagree": 0, "too_close_to_tell": 3}, "mean_difference": -0.0471, "mean_absolute_difference_as_percent_of_the_mean_size": 6.2, "mean_absolute_difference_in_changes_between_members_as_percent_of_their_mean_size": 11.3}, "LAK against r²SCAN": {"on_each_member's_sign": {"agree": 12, "disagree": 0}, "on_each_pair's_order": {"agree": 63, "disagree": 0, "too_close_to_tell": 3}, "mean_difference": 0.075, "mean_absolute_difference_as_percent_of_the_mean_size": 9.8, "mean_absolute_difference_in_changes_between_members_as_percent_of_their_mean_size": 17.1}, "PBEsol+SOC against r²SCAN": {"on_each_member's_sign": {"agree": 12, "disagree": 0}, "on_each_pair's_order": {"agree": 64, "disagree": 0, "too_close_to_tell": 2}, "mean_difference": -0.0362, "mean_absolute_difference_as_percent_of_the_mean_size": 4.8, "mean_absolute_difference_in_changes_between_members_as_percent_of_their_mean_size": 10.7}}}]}